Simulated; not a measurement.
{"material": "A free film of tetragonal (P4₂/nmc) ZrO2 with (112) faces, 8 layers of cations thick, at -1.5% biaxial strain, bare", "series": ["A free film of tetragonal (P4₂/nmc) ZrO2 with (112) faces, 8 layers of cations thick, bare. What changes is the strain.", "A free film of a compound in the phase tetragonal (P4₂/nmc) with (112) faces, 8 layers of cations thick, at -1.5% biaxial strain, bare. What changes is the compound.", "A free film of ZrO2 with faces that come from the fluorite cube's {110}, 8 layers of cations thick, at -1.5% biaxial strain, bare. What changes is the phase and its face."], "method": "Plane-wave PAW DFT in VASP 6.6.1, with static nuclei and a 600 eV cutoff, on a neutral periodic film of Zr16O32 with 14 Å of vacuum and a dipole correction. It was cut from the crystal's r²SCAN+rVV10 structure (indexed on a cell of 3.595, 3.595 and 5.204 Å at 90.0°, 90.0° and 90.0°), with a face of 5.007 × 7.166 Å at 90.0°. Energies are on a 2×1 k-mesh that is shifted off Γ. Levels are on a 2×2 one with Γ, which can miss a band's edge, and so are HSE06's energies, as differences from r²SCAN+rVV10's. One-shot HSE06 is HSE06's energy and levels on r²SCAN+rVV10's orbitals, without self-consistency. There is no vibrational energy, substrate or electrode. The learned potential PET-MAD, with an electrostatic term of ours, relaxed 229 arrangements of a face on 1 cut between the layers of cations, with the inside held, and then 24 whole films. It also relaxed 24 starts made from the forms that like films take at another thickness or strain, in a smaller cell or in a like compound. With steps from PET-MAD, r²SCAN+rVV10 relaxed 1 structure. No larger cell was searched, and no other phase unless this film or a like one fell into it. Every atom was free, with no symmetry. The other functionals' values are single points on that structure and on its crystal's. By our own marks, a film keeps its phase if at most a twentieth of its middle layers' bonds break, as few are new, and as vectors they lie within 0.3 Å of the crystal's on average, and keep 40% of the differences between their lengths. A bond that moves by over 1.2 Å counts as broken.", "known_errors": ["r²SCAN+rVV10's bare surface energies, as means over Wulff shapes, against 17 measured on oxides, nearly all by calorimetry on powders: 28% off on average (our mark is 25%), and 7 are too large in size; the changes between them are 79% off (mark 50%), and 37 of 49 go the right way. This missed our marks. The measurements disagree too: monoclinic ZrO2 has 3.45 J/m² by its heat of solution (Radha et al., 2009), and 1.93 by that of adsorbing water (Drazin and Castro, 2015).", "r²SCAN+rVV10's shifts of the outer atoms, against 18 from diffraction on TiO2, Al2O3, MgO and ZnO: 64% off on average (our mark is 40%), and 12 are too large in size; 16 of 18 have the right sign. This missed our marks.", "The crystals' ionisation energies in HSE06, one-shot or self-consistent, against 9 from photoemission on oxides and GaN: 7% off on average (our mark is 10%), and 3 are too large in size; the changes between them are 71% off (mark 50%), and 24 of 27 go the right way. This missed our marks.", "A search with twice the effort, from another seed, found a lower form, by over 0.02 J/m², in 0 of 40 bare films that keep their phase. The largest gain was 0.00 J/m², or 0% of their mean surface energy.", "The records give the forms so found, but a film with no such start may have missed as much.", "In PBEsol, Quantum ESPRESSO's energies for each area differ from VASP's by 1.1% on average, in 82 of our bare films.", "On average over the 319 of our bare ZrO2 films that had both, one-shot HSE06 differs from self-consistent HSE06 by 0.2% in the energy for each area, +0.05 eV (+0.6%) in the ionisation energy and +0.12 eV (+2.4%) in the gap."], "thickness_at_the_crystal's_density_nm": 1.48, "r²SCAN+rVV10_phase": "Of the 96 bonds that its middle has as cut, it has broken 2, and it has made 0 new. As vectors they lie 0.18 Å from the crystal's, and have 88% of the differences between their lengths. The coordination there is 6.8. So it keeps its phase.", "energies": {"about": "The film's energy over that of its crystal under the same strain, for the area of its two faces, so it's their mean.", "surface_energy_J_per_m2": {"r²SCAN+rVV10": 1.899, "r²SCAN": 1.65, "PBEsol": 1.557, "LDA": 1.822, "one-shot HSE06": 1.544, "HSE06": 1.543, "spread_as_percent_of_the_main_value": 19}, "the_compound's_usual_phase": "monoclinic (P2₁/c)", "the_film's_energy_over_that_phase's_crystal_meV_per_cation": {"r²SCAN+rVV10": 608.1, "r²SCAN": 561.1, "PBEsol": 523.3, "LDA": 559.9, "one-shot HSE06": 540.1, "HSE06": 538.5}, "its_own_crystal's_part_of_that_meV_per_cation": {"r²SCAN+rVV10": 76.4, "r²SCAN": 99.1, "PBEsol": 87.6, "LDA": 49.8, "one-shot HSE06": 107.8, "HSE06": 106.5}}, "r²SCAN+rVV10_stress": {"about": "The film's stress beyond its crystal's, as the mean of its two faces. It's positive where a face would shrink, and x is along the cell's first axis.", "surface_stress_N_per_m": {"xx": -1.51, "yy": 7.39, "xy": -0.04}, "the_crystal's_own_GPa": {"xx": -7.36, "yy": -2.57, "xy": 0.04}}, "levels_eV": {"the_top's_vacuum_over_the_bottom's": {"r²SCAN+rVV10": 0.0, "r²SCAN": 0.0, "PBEsol": 0.0, "LDA": 0.0, "HSE06": 0.0}, "about_the_edges": "Against the vacuum beside each face. The film's own edges are its last filled and first empty levels, wherever in the film they lie. The crystal's edges are those of the bulk, placed by the mean potential at the middle layers' cations, so they leave out surface states and confinement.", "the_film's_own_edges": {"r²SCAN+rVV10": {"top": {"ionisation_energy": 6.08, "electron_affinity": 2.4}, "bottom": {"ionisation_energy": 6.08, "electron_affinity": 2.4}, "gap": 3.67}, "one-shot HSE06": {"top": {"ionisation_energy": 6.83, "electron_affinity": 1.93}, "bottom": {"ionisation_energy": 6.82, "electron_affinity": 1.93}, "gap": 4.89}, "HSE06": {"top": {"ionisation_energy": 6.77, "electron_affinity": 2.0}, "bottom": {"ionisation_energy": 6.77, "electron_affinity": 2.0}, "gap": 4.78}}, "the_crystal's_edges": {"r²SCAN+rVV10": {"top": {"ionisation_energy": 7.14, "electron_affinity": 2.51}, "bottom": {"ionisation_energy": 7.14, "electron_affinity": 2.51}, "gap": 4.63}, "one-shot HSE06": {"top": {"ionisation_energy": 7.85, "electron_affinity": 2.02}, "bottom": {"ionisation_energy": 7.85, "electron_affinity": 2.02}, "gap": 5.83}, "HSE06": {"top": {"ionisation_energy": 7.82, "electron_affinity": 2.08}, "bottom": {"ionisation_energy": 7.82, "electron_affinity": 2.08}, "gap": 5.74}}}, "r²SCAN+rVV10_structure": {"about": "Coordinations are Hoppe's effective ones, with their weighted bond lengths. An anion's charge is Bader's, with its hydrogens'. A face's anions are those down to 1.2 Å under its outer layer of cations.", "space_group_within_0.05_A": "P2_1", "its_cut_leaves_two_like_faces": true, "the_crystal": {"coordination": 6.7, "bond_A": 2.148, "bader_charge_e": 2.68, "anions": ["8 O on 4 cations at 2.22 Å, -1.34 e"]}, "layers_of_cations_from_the_top": {"coordination": [5.3, 6.2, 7.1, 6.6, 6.6, 7.1, 6.2, 5.3], "bond_A": [2.103, 2.118, 2.17, 2.141, 2.142, 2.17, 2.118, 2.104], "bader_charge_e": [2.61, 2.65, 2.69, 2.68, 2.68, 2.69, 2.65, 2.61]}, "spacings_between_them_A": [1.588, 1.969, 1.853, 1.823, 1.853, 1.968, 1.588], "their_changes_from_the_crystal's_percent": [-14.2, 6.4, 0.2, -1.5, 0.2, 6.4, -14.1], "each_face's_anions_and_any_foreign_ones_inside": {"top": ["2 O on 2 cations at 2.06 Å, -1.28 e", "2 O on 3 cations at 2.12 Å, -1.30 e"], "bottom": ["2 O on 2 cations at 2.06 Å, -1.28 e", "2 O on 3 cations at 2.12 Å, -1.30 e"]}, "cell_A": [[5.007, 0.0, 0.0], [0.0, 7.166, 0.0], [0.0, 0.0, 28.2]], "fractional_positions": {"O": "0.8524 0.0858 0.7516; 0.2899 0.6174 0.7374; 0.8087 0.5605 0.7277; 0.3017 0.0661 0.7208; 0.7576 0.8571 0.6712; 0.7730 0.2857 0.6652; 0.2684 0.3551 0.6650; 0.2516 0.7992 0.6574; 0.7121 0.5875 0.6087; 0.2135 0.0897 0.6036; 0.7186 0.0477 0.5919; 0.1953 0.5563 0.5857; 0.7275 0.3412 0.5397; 0.2273 0.8439 0.5377; 0.7341 0.7884 0.5285; 0.2276 0.2915 0.5263; 0.7274 0.0853 0.4737; 0.2339 0.5882 0.4716; 0.7271 0.5330 0.4623; 0.2268 0.0358 0.4602; 0.6938 0.8207 0.4144; 0.2175 0.3292 0.4080; 0.7122 0.2871 0.3964; 0.2103 0.7892 0.3914; 0.7502 0.5776 0.3426; 0.7669 0.0217 0.3350; 0.2717 0.0911 0.3348; 0.2560 0.5199 0.3289; 0.8005 0.3108 0.2793; 0.3062 0.8163 0.2723; 0.7873 0.7599 0.2626; 0.3514 0.2907 0.2484", "Zr": "0.0208 0.3086 0.7244; 0.0371 0.8365 0.7239; 0.5239 0.5804 0.6776; 0.4807 0.0751 0.6581; 0.9741 0.3274 0.5981; 0.9797 0.8121 0.5980; 0.4711 0.5671 0.5325; 0.4803 0.0654 0.5321; 0.9800 0.3113 0.4680; 0.9706 0.8099 0.4674; 0.4786 0.5647 0.4020; 0.4728 0.0496 0.4019; 0.9794 0.3017 0.3419; 0.0222 0.7963 0.3224; 0.5355 0.5400 0.2761; 0.5197 0.0675 0.2756"}}, "run_times": ["a crystal's r²SCAN+rVV10 relaxation in VASP, with steps from PET-MAD, 10 runs (12 to 24 atoms): 274 to 1,537 s each on 16 vCPUs (AMD EPYC, Intel Xeon).", "a crystal's r²SCAN+rVV10 relaxation in VASP, with steps from PET-MAD, 3 runs (12 atoms): 330 to 446 s each on 8 vCPUs (Intel Xeon).", "a search of the faces with the learned potential PET-MAD, 2 runs (48 atoms): 136 to 321 s each on 16 vCPUs (AMD EPYC, Intel Xeon).", "a film's r²SCAN+rVV10 relaxation in VASP, with steps from PET-MAD (48 atoms): 534 s on 16 vCPUs (AMD EPYC).", "relaxations with the learned potential PET-MAD, 2 runs (48 atoms): 95 to 176 s each on 8 vCPUs (AMD EPYC, Intel Xeon).", "a film's single points in VASP, in r²SCAN+rVV10, r²SCAN, PBEsol and the LDA, with Bader's charges by critic2 (48 atoms): 623 s on 16 vCPUs (Intel Xeon).", "a film's one-shot HSE06 single point in VASP, after one in r²SCAN+rVV10 (48 atoms): 664 s on 16 vCPUs (AMD EPYC).", "a film's HSE06 single point in VASP, after one in r²SCAN+rVV10 (48 atoms): 5,765 s on 32 vCPUs (Intel Xeon).", "a crystal's single points in VASP, in r²SCAN+rVV10, r²SCAN, PBEsol and the LDA, with Bader's charges by critic2, 2 runs (12 atoms): 152 s each on 8 vCPUs (Intel Xeon).", "a crystal's one-shot HSE06 single point in VASP, after one in r²SCAN+rVV10, 4 runs (12 atoms): 162 to 213 s each on 8 vCPUs (AMD EPYC, Intel Xeon).", "a crystal's HSE06 single point in VASP, after one in r²SCAN+rVV10, 4 runs (12 atoms): 835 to 1,148 s each on 32 vCPUs (AMD EPYC, Intel Xeon).", "a crystal's single points in VASP, in r²SCAN+rVV10, r²SCAN, PBEsol and the LDA, with Bader's charges by critic2, 2 runs (12 atoms): 155 to 179 s each on 16 vCPUs (AMD EPYC)."]}